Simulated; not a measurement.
{"material": "Si₀.₆₈₇₅Ge₀.₃₁₂₅/Ge on Ge(001)", "family": "junctions of silicon, germanium and tin", "design": {"substrate": "Ge", "face": "001", "first": "Si0.6875Ge0.3125", "second": "Ge"}, "junction": "Si₀.₆₈₇₅Ge₀.₃₁₂₅/Ge on Ge(001)", "substrate": "Ge", "face": "001", "method": "VASP. Each layer is strained to the substrate's lattice and relaxed in r²SCAN+rVV10. Its band edges are HSE06's, plus the shift that spin–orbit coupling gives the valence edge in r²SCAN. A superlattice of the two, relaxed in r²SCAN, lines them up. An alloy's conduction edge is the centre of its lowest unfolded valley. Its valence edge comes from the centre of its cell's three top levels, split again by the standard three-band formula, with its parents' calculated splitting under this strain and the cell's own strength of spin–orbit coupling.", "check_against_measurements": {"summary": "Against 19 measured junctions on (001), the barrier for holes missed by 0.10 eV on average, which passed narrowly. Most were measured by only one laboratory each, 17 have pure silicon as one side, and only three differ in tin, by up to 10%. The four barriers for electrons all join silicon to alloys with at most 35% germanium, so those in germanium-rich or tin alloys are unchecked, as are junctions of germanium with its tin alloys, the (110) face and the gaps.", "properties": {"barrier for holes": {"bar": "met", "least_change_taken_as_resolved": "0.2 eV"}, "barrier for electrons": {"bar": "missed, with only four measured junctions against the six needed, though those were 0.05 eV off on average", "least_change_taken_as_resolved": "0.2 eV"}}}, "limits": "The atoms are at rest and the interfaces abrupt. Each layer is taken as coherent and uniform, whether or not it could be grown so. This method's gaps are mostly too small, by up to about 0.3 eV in cubic III–V compounds, 0.5 in cubic II–VI ones and 0.9 in ZnO, so it can close a narrow gap that is really open. Against the centre of the top levels in cells of 256 atoms, in r²SCAN without spin–orbit coupling, an alloy's valence edge was mostly within 0.04 eV, but up to 0.12 too low in alloys of very unlike anions, whose highest, partly localised level lay up to 0.18 above it. The small cell also mixes the valleys, so the conduction edge can lie 0.3 eV above the cell's lowest level, and is then uncertain by about 0.1.", "definition": "A barrier is the step in energy that a carrier meets in passing from the first layer into the second, as the mean of the superlattice's two interfaces. For electrons it is the second layer's conduction edge less the first's, and for holes the first layer's valence edge less the second's.", "barriers_eV": {"HSE06": {"electrons": 0.518, "holes": -0.284}, "HSE06 with spin–orbit coupling": {"electrons": 0.518, "holes": -0.371}}, "alignment_as_calculated": "of type II, with electrons in the first layer and holes in the second, whose edges lie 0.20 eV apart (within the method's error of touching)", "first_layer": {"material": "Si0.6875Ge0.3125", "cell": "one special quasirandom structure of 32 atoms", "unstrained_a_by_Vegards_law_A": 5.5, "mean_strain_in_plane_percent": 2.73, "strain_along_growth_axis_percent": -2.26, "mean_tensile_stress_in_plane_GPa": 4.5, "mean_bond_lengths_A": {"Ge–Ge": 2.459, "Si–Ge": 2.422, "Si–Si": 2.385}, "band_gap_eV": {"HSE06": 0.577, "HSE06 with spin–orbit coupling": 0.568}, "HSE06_valleys_above_conduction_edge_eV": {"Δ": [0.47, 0.47, 0.0], "X": [0.55, 0.54, 0.18], "L": [0.74, 0.75, 0.75, 0.74], "Γ": [1.92]}, "splitting_of_top_two_valence_bands_from_its_parents_under_this_strain_eV": 0.316, "small_cells_own_highest_level_above_the_valence_edge_eV": -0.006, "structure_before_relaxing": {"cell_A": [[7.99, 0.0, 0.0], [0.0, 7.99, 0.0], [0.0, 0.0, 10.725]], "symbols": ["Si", "Si", "Ge", "Si", "Ge", "Si", "Si", "Si", "Si", "Si", "Si", "Si", "Si", "Ge", "Si", "Si", "Ge", "Si", "Ge", "Si", "Si", "Si", "Si", "Si", "Si", "Ge", "Ge", "Ge", "Ge", "Ge", "Si", "Si"], "positions_A": [[0.0, 0.0, 0.67], [1.998, 0.0, 2.011], [1.998, 1.998, 3.352], [0.0, 1.998, 4.692], [0.0, 0.0, 6.033], [1.998, 0.0, 7.374], [1.998, 1.998, 8.714], [0.0, 1.998, 10.055], [0.0, 3.995, 0.67], [1.998, 3.995, 2.011], [1.998, 5.993, 3.352], [0.0, 5.993, 4.692], [0.0, 3.995, 6.033], [1.998, 3.995, 7.374], [1.998, 5.993, 8.714], [0.0, 5.993, 10.055], [3.995, 0.0, 0.67], [5.993, 0.0, 2.011], [5.993, 1.998, 3.352], [3.995, 1.998, 4.692], [3.995, 0.0, 6.033], [5.993, 0.0, 7.374], [5.993, 1.998, 8.714], [3.995, 1.998, 10.055], [3.995, 3.995, 0.67], [5.993, 3.995, 2.011], [5.993, 5.993, 3.352], [3.995, 5.993, 4.692], [3.995, 3.995, 6.033], [5.993, 3.995, 7.374], [5.993, 5.993, 8.714], [3.995, 5.993, 10.055]]}, "structure_after_relaxing": {"cell_A": [[7.99, 0.0, 0.0], [0.0, 7.99, 0.0], [0.0, 0.0, 10.752]], "symbols": ["Si", "Si", "Ge", "Si", "Ge", "Si", "Si", "Si", "Si", "Si", "Si", "Si", "Si", "Ge", "Si", "Si", "Ge", "Si", "Ge", "Si", "Si", "Si", "Si", "Si", "Si", "Ge", "Ge", "Ge", "Ge", "Ge", "Si", "Si"], "positions_A": [[0.004, -0.0, 0.663], [1.964, -0.022, 2.007], [1.993, 1.997, 3.35], [0.005, 2.015, 4.725], [0.008, -0.003, 6.071], [2.02, 0.005, 7.43], [1.991, 1.972, 8.762], [0.008, 1.983, 10.086], [0.029, 3.996, 0.628], [1.996, 4.017, 1.983], [1.967, 5.993, 3.328], [0.03, 5.975, 4.703], [0.005, 3.998, 6.022], [1.964, 3.991, 7.423], [1.995, 6.019, 8.755], [0.004, 6.008, 10.078], [3.991, -0.004, 0.669], [6.026, 0.003, 1.987], [5.998, 1.97, 3.372], [3.99, 1.96, 4.719], [3.988, 0.022, 6.091], [5.972, 0.001, 7.424], [5.999, 1.976, 8.768], [3.987, 2.015, 10.066], [3.965, 4.0, 0.633], [5.993, 3.991, 1.961], [6.024, 6.018, 3.349], [3.965, 6.03, 4.698], [3.991, 3.971, 6.041], [6.027, 3.995, 7.417], [5.995, 6.015, 8.76], [3.991, 5.976, 10.059]]}}, "second_layer": {"material": "Ge", "cell": "four atoms", "unstrained_a_by_Vegards_law_A": 5.65, "mean_strain_in_plane_percent": 0.0, "strain_along_growth_axis_percent": 0.0, "mean_tensile_stress_in_plane_GPa": -0.0, "mean_bond_lengths_A": {"Ge–Ge": 2.447}, "band_gap_eV": {"HSE06": 0.812, "HSE06 with spin–orbit coupling": 0.716}, "HSE06_valleys_above_conduction_edge_eV": {"L": [-0.0, -0.0, 0.0, 0.0], "Γ": [0.09], "Δ": [0.24, 0.24, 0.24], "X": [0.44, 0.44, 0.44]}, "r2SCAN_splitting_of_top_two_valence_bands_eV": 0.0, "structure_before_relaxing": {"cell_A": [[3.995, 0.0, 0.0], [0.0, 3.995, 0.0], [0.0, 0.0, 5.65]], "symbols": ["Ge", "Ge", "Ge", "Ge"], "positions_A": [[0.0, 0.0, 0.706], [1.998, 0.0, 2.119], [1.998, 1.998, 3.531], [0.0, 1.998, 4.944]]}, "structure_after_relaxing": {"cell_A": [[3.995, 0.0, 0.0], [0.0, 3.995, 0.0], [0.0, 0.0, 5.65]], "symbols": ["Ge", "Ge", "Ge", "Ge"], "positions_A": [[0.0, 0.0, 0.706], [1.998, 0.0, 2.119], [1.998, 1.998, 3.531], [0.0, 1.998, 4.944]]}}, "superlattice_before_relaxing": {"cell_A": [[7.99, 0.0, 0.0], [0.0, 7.99, 0.0], [0.0, 0.0, 33.078]], "symbols": ["Si", "Si", "Ge", "Si", "Ge", "Si", "Si", "Si", "Si", "Si", "Si", "Si", "Si", "Ge", "Si", "Si", "Ge", "Si", "Ge", "Si", "Si", "Si", "Si", "Si", "Si", "Ge", "Ge", "Ge", "Ge", "Ge", "Si", "Si", "Si", "Si", "Ge", "Si", "Si", "Si", "Si", "Si", "Ge", "Si", "Ge", "Si", "Si", "Ge", "Ge", "Ge", "Ge", "Ge", "Ge", "Ge", "Ge", "Ge", "Ge", "Ge", "Ge", "Ge", "Ge", "Ge", "Ge", "Ge", "Ge", "Ge", "Ge", "Ge", "Ge", "Ge", "Ge", "Ge", "Ge", "Ge", "Ge", "Ge", "Ge", "Ge", "Ge", "Ge", "Ge", "Ge", "Ge", "Ge", "Ge", "Ge", "Ge", "Ge", "Ge", "Ge", "Ge", "Ge", "Ge", "Ge", "Ge", "Ge", "Ge", "Ge"], "positions_A": [[0.004, 7.99, 0.663], [1.964, 7.969, 2.007], [1.993, 1.997, 3.35], [0.005, 2.015, 4.725], [0.008, 7.988, 6.071], [2.02, 0.005, 7.43], [1.991, 1.972, 8.762], [0.008, 1.983, 10.086], [0.029, 3.996, 0.628], [1.996, 4.017, 1.983], [1.967, 5.993, 3.328], [0.03, 5.975, 4.703], [0.005, 3.998, 6.022], [1.964, 3.991, 7.423], [1.995, 6.019, 8.755], [0.004, 6.008, 10.078], [3.991, 7.986, 0.669], [6.026, 0.003, 1.987], [5.998, 1.97, 3.372], [3.99, 1.96, 4.719], [3.988, 0.022, 6.091], [5.972, 0.001, 7.424], [5.999, 1.976, 8.768], [3.987, 2.015, 10.066], [3.965, 4.0, 0.633], [5.993, 3.991, 1.961], [6.024, 6.018, 3.349], [3.965, 6.03, 4.698], [3.991, 3.971, 6.041], [6.027, 3.995, 7.417], [5.995, 6.015, 8.76], [3.991, 5.976, 10.059], [0.004, 7.99, 11.415], [1.964, 7.969, 12.759], [1.993, 1.997, 14.101], [0.005, 2.015, 15.476], [0.029, 3.996, 11.38], [1.996, 4.017, 12.735], [1.967, 5.993, 14.079], [0.03, 5.975, 15.455], [3.991, 7.986, 11.421], [6.026, 0.003, 12.739], [5.998, 1.97, 14.124], [3.99, 1.96, 15.471], [3.965, 4.0, 11.385], [5.993, 3.991, 12.713], [6.024, 6.018, 14.101], [3.965, 6.03, 15.449], [7.99, 7.99, 16.834], [1.998, 7.99, 18.246], [1.998, 1.998, 19.659], [7.99, 1.998, 21.071], [7.99, 7.99, 22.484], [1.998, 7.99, 23.896], [1.998, 1.998, 25.309], [7.99, 1.998, 26.721], [7.99, 7.99, 28.134], [1.998, 7.99, 29.546], [1.998, 1.998, 30.959], [7.99, 1.998, 32.371], [7.99, 3.995, 16.834], [1.998, 3.995, 18.246], [1.998, 5.993, 19.659], [7.99, 5.993, 21.071], [7.99, 3.995, 22.484], [1.998, 3.995, 23.896], [1.998, 5.993, 25.309], [7.99, 5.993, 26.721], [7.99, 3.995, 28.134], [1.998, 3.995, 29.546], [1.998, 5.993, 30.959], [7.99, 5.993, 32.371], [3.995, 7.99, 16.834], [5.993, 7.99, 18.246], [5.993, 1.998, 19.659], [3.995, 1.998, 21.071], [3.995, 7.99, 22.484], [5.993, 7.99, 23.896], [5.993, 1.998, 25.309], [3.995, 1.998, 26.721], [3.995, 7.99, 28.134], [5.993, 7.99, 29.546], [5.993, 1.998, 30.959], [3.995, 1.998, 32.371], [3.995, 3.995, 16.834], [5.993, 3.995, 18.246], [5.993, 5.993, 19.659], [3.995, 5.993, 21.071], [3.995, 3.995, 22.484], [5.993, 3.995, 23.896], [5.993, 5.993, 25.309], [3.995, 5.993, 26.721], [3.995, 3.995, 28.134], [5.993, 3.995, 29.546], [5.993, 5.993, 30.959], [3.995, 5.993, 32.371]]}, "superlattice_after_relaxing": {"cell_A": [[7.99, 0.0, 0.0], [0.0, 7.99, 0.0], [0.0, 0.0, 33.078]], "symbols": ["Si", "Si", "Ge", "Si", "Ge", "Si", "Si", "Si", "Si", "Si", "Si", "Si", "Si", "Ge", "Si", "Si", "Ge", "Si", "Ge", "Si", "Si", "Si", "Si", "Si", "Si", "Ge", "Ge", "Ge", "Ge", "Ge", "Si", "Si", "Si", "Si", "Ge", "Si", "Si", "Si", "Si", "Si", "Ge", "Si", "Ge", "Si", "Si", "Ge", "Ge", "Ge", "Ge", "Ge", "Ge", "Ge", "Ge", "Ge", "Ge", "Ge", "Ge", "Ge", "Ge", "Ge", "Ge", "Ge", "Ge", "Ge", "Ge", "Ge", "Ge", "Ge", "Ge", "Ge", "Ge", "Ge", "Ge", "Ge", "Ge", "Ge", "Ge", "Ge", "Ge", "Ge", "Ge", "Ge", "Ge", "Ge", "Ge", "Ge", "Ge", "Ge", "Ge", "Ge", "Ge", "Ge", "Ge", "Ge", "Ge", "Ge"], "positions_A": [[0.005, 7.991, 0.668], [1.959, 7.967, 2.016], [1.992, 1.993, 3.364], [0.004, 2.013, 4.737], [0.009, 7.987, 6.082], [2.021, 0.004, 7.437], [1.992, 1.97, 8.767], [0.007, 1.98, 10.085], [0.03, 3.993, 0.664], [1.996, 4.016, 2.005], [1.965, 5.995, 3.341], [0.029, 5.975, 4.716], [0.004, 3.997, 6.031], [1.964, 3.991, 7.43], [1.996, 6.02, 8.76], [0.003, 6.011, 10.078], [3.988, 7.984, 0.69], [6.029, 0.003, 1.992], [5.998, 1.966, 3.385], [3.991, 1.957, 4.73], [3.988, 0.021, 6.102], [5.971, 0.001, 7.432], [5.999, 1.975, 8.771], [3.988, 2.016, 10.067], [3.961, 3.999, 0.663], [5.99, 3.989, 1.98], [6.025, 6.02, 3.359], [3.965, 6.032, 4.707], [3.992, 3.971, 6.049], [6.027, 3.995, 7.424], [5.995, 6.016, 8.764], [3.992, 5.975, 10.06], [0.004, 7.991, 11.419], [1.968, 7.97, 12.758], [1.993, 2.005, 14.093], [0.007, 2.001, 15.467], [0.028, 3.996, 11.367], [1.99, 4.017, 12.72], [1.966, 5.987, 14.068], [0.033, 5.99, 15.444], [3.991, 7.986, 11.417], [6.021, 0.004, 12.74], [5.999, 1.977, 14.118], [3.99, 1.997, 15.458], [3.966, 4.0, 11.383], [5.999, 3.992, 12.702], [6.026, 6.013, 14.095], [3.963, 5.996, 15.435], [8.005, 7.987, 16.807], [1.993, 7.996, 18.25], [1.992, 2.0, 19.662], [7.987, 1.999, 21.071], [7.989, 7.989, 22.479], [1.999, 7.99, 23.89], [1.998, 1.997, 25.305], [7.989, 1.996, 26.716], [7.986, 7.991, 28.134], [1.997, 7.989, 29.541], [1.994, 1.997, 30.949], [8.002, 1.997, 32.385], [7.997, 4.0, 16.812], [1.996, 3.99, 18.243], [1.999, 5.992, 19.651], [7.99, 5.993, 21.062], [7.989, 3.998, 22.48], [1.999, 3.996, 23.892], [1.999, 5.994, 25.307], [7.988, 5.995, 26.718], [7.988, 3.994, 28.126], [1.992, 3.995, 29.54], [1.991, 5.993, 30.952], [7.995, 5.992, 32.386], [3.984, 8.016, 16.833], [6.0, 7.99, 18.226], [5.999, 1.997, 19.643], [4.0, 1.998, 21.06], [3.997, 7.991, 22.475], [5.991, 7.99, 23.891], [5.991, 1.997, 25.304], [3.996, 1.997, 26.721], [3.999, 7.991, 28.136], [5.992, 7.992, 29.56], [5.995, 2.004, 30.974], [3.981, 2.02, 32.372], [3.991, 3.972, 16.826], [5.997, 3.998, 18.23], [5.993, 5.994, 19.644], [3.997, 5.993, 21.062], [3.997, 3.995, 22.476], [5.992, 3.996, 23.893], [5.991, 5.994, 25.305], [3.997, 5.993, 26.722], [3.996, 3.995, 28.136], [5.997, 3.993, 29.547], [5.997, 5.986, 30.964], [3.989, 5.969, 32.362]]}, "run_times": ["r²SCAN+rVV10 relaxation of a strained layer in VASP, 2 runs (4 to 32 atoms): 76 to 749 s each on 16 vCPUs (Intel Xeon).", "r²SCAN and HSE06 levels of a strained layer in VASP, 2 runs (4 to 32 atoms): 237 to 1,275 s each on 16 vCPUs (AMD EPYC, Intel Xeon).", "r²SCAN levels of a strained layer, without and with spin–orbit coupling, in VASP, 2 runs (4 to 32 atoms): 44 to 639 s each on 16 vCPUs (AMD EPYC).", "r²SCAN relaxation of the superlattice in VASP (96 atoms): 1,053 s on 60 vCPUs (Intel Xeon)."]}